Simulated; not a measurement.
{"formula": "Ba3Cu2Zn2As4", "space_group": "P-3m1", "property": "phonon spectrum", "method": {"name": "harmonic phonons by finite displacements in r²SCAN+rVV10", "program": "The DFT code for the forces and phonopy 4.13 for the interpolation, with our own scripts for the force constants and sums", "known_error": "In our tests on crystals that r²SCAN makes metals without moments, the entropy at 298 K was typically 2% from the measured one and at worst 13% too low (13 crystals), the highest optical frequency at Γ, without any longitudinal shift, typically 4% and at worst 14% (14), and the zone's boundary wasn't tested."}, "notes": ["The force constants are from frozen waves at 4 distinct wavevectors, on a superlattice that is at least 8 Å across. The softest waves were calculated again with more k-points.", "The electrons are smeared by 0.15 eV, which weakens any anomaly that comes from the Fermi surface.", "On a superlattice under 10 Å across the displacements may be off by 5% or more, since it has few of the long waves on which they rest.", "The sums over the modes are given whether or not the crystal survives to each temperature, and leave out anharmonicity, thermal expansion and the electrons' part.", "The k-points can move a metal's low modes far: in our tests a denser mesh raised one by half in one metal, and made a large imaginary one real in another.", "An instability that the Fermi surface causes between the calculated wavevectors could be missed, as could a weak one to a uniform strain.", "The Debye temperature is that of a Debye spectrum with the same mean frequency, and can lie far from the usual one, which rests on the sound waves.", "The dispersion's lines are in the reciprocal axes of the conventional cell, and run from Γ up to the wave that doubles the primitive cell. A point with * is interpolated, which is least sure for the lowest branches, and can make a real mode imaginary. On a superlattice under 10 Å across, a low mode with * can be off by half or more, as one was in our test of HfVGe."], "caution": "Some of these results are doubtful; see the notes after them.", "values": {"has_imaginary_modes": false, "highest_frequency_cm-1": 201, "optical_frequencies_at_gamma_cm-1": [35, 35, 49, 49, 69, 69, 76, 81, 81, 81, 94, 94, 101, 101, 122, 124, 125, 125, 138, 147, 174, 174, 183, 183, 183, 183, 184, 184, 195, 200], "frequencies_at_zone_boundary_cm-1": {"A": [19, 19, 25, 25, 40, 42, 51, 51, 69, 69, 81, 81, 94, 94, 101, 101, 103, 119, 125, 125, 130, 144, 156, 174, 174, 183, 183, 184, 184, 184, 184, 195, 201], "L": [65, 66, 76, 76, 78, 79, 81, 85, 90, 91, 92, 96, 96, 108, 110, 118, 119, 126, 128, 135, 141, 148, 150, 171, 178, 179, 181, 184, 185, 188, 189, 193, 194], "M": [66, 70, 73, 73, 79, 79, 81, 85, 85, 92, 96, 96, 100, 102, 114, 115, 119, 125, 129, 133, 143, 147, 150, 171, 178, 179, 181, 184, 185, 188, 189, 193, 194]}, "dispersion_cm-1": {"(ζ, 0, 0)": {"ζ = 0": [0, 0, 0, 35, 35, 49, 49, 69, 69, 76, 81, 81, 81, 94, 94, 101, 101, 122, 124, 125, 125, 138, 147, 174, 174, 183, 183, 183, 183, 185, 185, 195, 200], "ζ = 1/4*": [49, 52, 58, 61, 64, 65, 80, 83, 85, 90, 92, 94, 99, 102, 106, 113, 115, 118, 120, 126, 127, 133, 134, 172, 176, 180, 181, 187, 187, 188, 189, 189, 193], "ζ = 1/2": [66, 70, 73, 73, 79, 79, 81, 85, 85, 92, 96, 96, 100, 102, 114, 115, 119, 125, 129, 133, 143, 147, 150, 171, 178, 179, 181, 184, 185, 188, 189, 193, 194]}, "(ζ, ζ, 0)": {"ζ = 0": [0, 0, 0, 35, 35, 49, 49, 69, 69, 76, 81, 81, 81, 94, 94, 101, 101, 122, 124, 125, 125, 138, 147, 174, 174, 183, 183, 183, 183, 185, 185, 195, 200], "ζ = 1/3*": [76, 77, 79, 79, 81, 81, 81, 92, 92, 103, 103, 104, 113, 113, 113, 113, 119, 124, 124, 133, 133, 146, 146, 174, 174, 177, 177, 180, 182, 182, 187, 199, 201], "ζ = 1/2": [66, 70, 73, 73, 79, 79, 81, 85, 85, 92, 96, 96, 100, 102, 114, 115, 119, 125, 129, 133, 143, 147, 150, 171, 178, 179, 181, 184, 185, 188, 189, 193, 194]}, "(0, 0, ζ)": {"ζ = 0": [0, 0, 0, 35, 35, 49, 49, 69, 69, 76, 81, 81, 81, 94, 94, 101, 101, 122, 124, 125, 125, 138, 147, 174, 174, 183, 183, 183, 183, 185, 185, 195, 200], "ζ = 1/4*": [11, 11, 22, 31, 31, 50, 50, 59, 69, 69, 81, 81, 94, 94, 95, 101, 101, 122, 125, 125, 130, 136, 153, 174, 174, 183, 183, 184, 184, 184, 184, 195, 201], "ζ = 1/2": [19, 19, 25, 25, 40, 42, 51, 51, 69, 69, 81, 81, 94, 94, 101, 101, 103, 119, 125, 125, 130, 144, 156, 174, 174, 183, 183, 184, 184, 184, 184, 195, 201]}}, "density_of_states": {"bin_width_cm-1": 20, "percent_of_modes": [0, 1, 4, 15, 18, 14, 15, 3, 9, 21, 0]}, "mean_frequency_cm-1": 124, "mean_frequency_by_element_cm-1": {"Ba": 91, "Cu": 128, "Zn": 125, "As": 148}, "debye_temperature_of_the_mean_frequency_K": 239, "widest_gap_cm-1": 15, "branch_groups": [{"branches": 23, "range_cm-1": [0, 156], "kinetic_energy_percent": {"Ba": 38, "As": 22, "Cu": 21, "Zn": 18}}, {"branches": 10, "range_cm-1": [171, 201], "kinetic_energy_percent": {"As": 68, "Zn": 18, "Cu": 11}}], "zero_point_energy_meV_per_atom": 23.1, "vibrational_free_energy_meV_per_atom": {"50 K": 22, "100 K": 17, "200 K": -8, "298 K": -44, "600 K": -199, "1000 K": -464}, "vibrational_entropy_J_per_K_mol_atoms": {"50 K": 5.2, "100 K": 15.6, "200 K": 30.5, "298 K": 40.0, "600 K": 57.1, "1000 K": 69.8}, "isochoric_heat_capacity_J_per_K_mol_atoms": {"50 K": 10.5, "100 K": 19.0, "200 K": 23.2, "298 K": 24.1, "600 K": 24.7, "1000 K": 24.9}, "isochoric_specific_heat_at_298_K_J_per_g_K": 0.274, "mean_on_site_force_constant_N_per_m": {"Ba": 73, "Cu": 67, "Zn": 67, "As": 105}, "rms_displacement_along_one_axis_at_298_K_Å": {"Ba": 0.094, "Cu": 0.099, "Zn": 0.107, "As": 0.089}, "rms_displacement_along_one_axis_at_0_K_Å": {"Ba": 0.039, "Cu": 0.048, "Zn": 0.049, "As": 0.042}, "rms_displacement_by_axis_at_298_K_Å": {"Ba": {"c": 0.094, "perpendicular to c": 0.094}, "Cu": {"c": 0.102, "perpendicular to c": 0.098}, "Zn": {"c": 0.103, "perpendicular to c": 0.109}, "As": {"c": 0.097, "perpendicular to c": 0.086}}}, "structure": {"cell": {"a": 4.295, "c": 16.722}, "sites": [["Ba", "1a", 0, 0, 0], ["Ba", "2c", 0, 0, 0.2753], ["Cu", "2d", "1/3", "2/3", 0.1381], ["Zn", "2d", "1/3", "2/3", 0.5566], ["As", "2d", "1/3", "2/3", 0.4027], ["As", "2d", "1/3", "2/3", 0.8624]], "relaxed_in": "r²SCAN+rVV10", "starting_structure": "a calculated one from the Alexandria database"}, "ground_state": {"method": "r²SCAN+rVV10", "program": "dft", "energy_above_hull_meV_per_atom": 21, "magnetic_order": "none"}, "notes_on_the_results": {"notes": ["The zone's boundary is listed only where a wave doubles the cell. The softest mode there has 45% of its kinetic energy on Ba, 30% on As and 17% on Cu, and moves the atoms mostly perpendicular to c.", "It's calculated as a metal, without LO–TO splitting, so if the real crystal has a gap, the top of each band of modes may be too low.", "The remaining notes are on the crystal's structure and ground state.", "The ground state's bands, in r²SCAN+rVV10, touch or overlap only slightly, and that functional can close a real gap."]}, "run_times": {"this_property": ["r²SCAN+rVV10 single point (11 atoms, 288 k-points): 44 s on 4 vCPUs (AMD EPYC).", "r²SCAN+rVV10 single point, 49 runs: from 24 s (11 atoms, 768 k-points) to 2.6 min (22 atoms, 384 k-points) on 16 vCPUs, summing to 51 min.", "phonopy, phonon spectrum and thermal properties from given force constants (11 atoms): 1 s on 4 vCPUs (Intel Xeon).", "phonopy, phonon density of states from given force constants (11 atoms): 1 s on 4 vCPUs (Intel Xeon).", "phonopy, phonon dispersion from given force constants (11 atoms): 1 s on 4 vCPUs (Intel Xeon).", "Together these used 14 vCPU-hours."]}}